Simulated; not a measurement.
{"formula": "Na2Fe(CO3)(SO4)", "space_group": "P2_1/m", "property": "magnetic ordering temperature, exchange couplings and magnons", "method": {"name": "r²SCAN+U (U = 2.5 eV on Fe) fit to collinear orders' energies, with a classical Monte Carlo", "program": "The DFT code and UppASD 6.0.2", "known_error": "On oxides and fluorides with a U it was mostly too low, and came within a quarter of the measured ordering temperature for 7 of 9 in our first test but only 1 of 11 in a second, where it gave 0.1 to 2 times the measured one, and it was far too high for a ferromagnetic iodide."}, "notes": ["The couplings are from the energies of collinear orders, with the relaxed crystal held. 16 runs were made, in cells of up to 48 atoms. The k-meshes have 16 to 36 points.", "The Curie–Weiss temperature is much rougher than an ordering temperature, and can have the wrong sign where couplings compete.", "A coupling's neighbours are the number of such pairs that an atom of its first site has, on average.", "With the same couplings, quantum spins S would have mean-field and Curie–Weiss temperatures (S + 1)/S times as large as these classical ones.", "With a U the couplings and magnons may still be too strong. Classical spins order too low, which can hide that in the temperature.", "The remaining notes are on the crystal's structure and ground state.", "In our tests on oxides, the gap in r²SCAN with a U missed measured ones by 0.5 eV on average, and was about as often too wide as too narrow.", "r²SCAN+U can choose the wrong magnetic order, or give one to a crystal that really has none."], "caution": "Some of these results are doubtful; see the notes after them.", "values": {"neel_temperature_K": 3.0, "mean_field_temperature_K": 9.5, "curie_weiss_temperature_K": -10.0, "model_keeps_the_order": true, "magnon_bandwidth_meV": 1.3, "mean_spins_with_what_they_induce_μB": {"Fe": 4.0}, "chief_couplings": [{"pair": "Fe–Fe", "distance_Å": 4.81, "neighbours": 2, "spins": "half opposed", "J_meV": 0.02}, {"pair": "Fe–Fe", "distance_Å": 5.07, "neighbours": 2, "spins": "half opposed", "J_meV": -0.08}, {"pair": "Fe–Fe", "distance_Å": 5.14, "neighbours": 2, "spins": "opposed", "J_meV": -0.15}, {"pair": "Fe–Fe", "distance_Å": 6.73, "neighbours": 2, "spins": "opposed", "J_meV": -1.08}, {"pair": "Fe–Fe", "distance_Å": 7.59, "neighbours": 2, "spins": "half opposed", "J_meV": 0.0}, {"pair": "Fe–Fe", "distance_Å": 7.85, "neighbours": 2, "spins": "half opposed", "J_meV": 0.0}]}, "structure": {"cell": {"a": 5.144, "b": 6.73, "c": 8.973, "beta": 90.91}, "sites": [["Na", "4f", 0.233, 0.0025, 0.2895], ["Fe", "2e", 0.778, 0.25, 0.1411], ["C", "2e", 0.7253, 0.25, 0.4202], ["S", "2e", 0.2767, 0.25, 0.92], ["O", "2e", 0.1741, 0.25, 0.0746], ["O", "2e", 0.5387, 0.25, 0.3175], ["O", "2e", 0.5667, 0.25, 0.9296], ["O", "2e", 0.6746, 0.25, 0.5562], ["O", "2e", 0.9572, 0.25, 0.3679], ["O", "4f", 0.1831, 0.072, 0.8401]], "relaxed_in": "r²SCAN+U (U = 2.5 eV on Fe)", "starting_structure": "a calculated one from the Materials Project"}, "ground_state": {"method": "r²SCAN+U", "program": "dft", "energy_above_hull_meV_per_atom": 54, "magnetic_order": "antiferromagnetic"}, "notes_on_the_results": {"notes": ["They are fitted to E = −Σ J e·e over pairs of unit vectors, so a positive J favours parallel spins. There are 7 couplings, out to 8.5 Å, which take in those of longer bonds. Of the couplings, 1 is too small to tell from none, and taken as none. The fit misses the energies by 0.00 meV per spin, where those energies span 2.5 meV per spin.", "All of one atom's couplings add up to: Fe +2.45 meV. In such a sum each counts as positive where it favours this order. In the model, parallel spins lie 2.5 meV per spin above this order, with the structure held.", "This order isn't quite stable in the model, but cooling it in UppASD finds nothing that is lower by a thousandth of its energy.", "In one direction its order has next to no stiffness, since its layers or chains are hardly coupled or since couplings cancel, and a lone layer or chain of such spins never quite orders. So the Monte Carlo's figure is only an estimate: the temperature at which the order spreads across the finite sample that was simulated, or across one of its layers. Whether and where the real crystal orders would depend on its anisotropy and on quantum fluctuations, which are left out.", "The magnons are from linear spin-wave theory without anisotropy, and a softer mode lies below the long waves, so no speed is given for them."]}, "run_times": {"this_property": ["r²SCAN+U single point, 16 runs (spin-polarised): from 13 s to 48 s (both of those: 48 atoms, 16 k-points) on 16 vCPUs, summing to 8.2 min.", "UppASD, classical Heisenberg Monte Carlo temperature scan with the model's ground state and spin waves (4 spins and 24 couplings per cell, supercells of some thousands of spins): 38 s on 16 vCPUs (AMD EPYC).", "Together these used 2.3 vCPU-hours."]}}